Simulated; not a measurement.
{"title": "The residual resistivity of amorphous Ni3Si", "composition, at.%": {"Ni": 75.0, "Si": 25.0}, "the perfect crystal": "Ni3Si (L12), Pm-3m (221)", "series": ["The residual resistivity of amorphous Ni–Si", "The residual resistivity of Ni3Si (L12) as it loses its order", "The residual resistivity of amorphous silicides"], "method": "The Kubo–Greenwood formula, summed by our own script on the levels and velocities of plane-wave PAW DFT in VASP 6.6.1, in PBEsol, r²SCAN and LDA, all on structures that PBEsol relaxed at 400 eV on 2×2×2 k-points. Each method has one self-consistent run on each cell, on 8 other inequivalent k-points, at 400 eV, with a Gaussian smearing of 0.1 eV and the PBE PAW datasets Si and Ni. The moments are collinear and began parallel, but were free to turn over, and no other magnetic order was tried. Each spin's resistivity is fitted alone, and the two are combined in parallel, as if no spin flipped. PBEsol comes first, since r²SCAN tends to overestimate metals' moments. Since weak moments are easily lost, each run's charge first settled without spin, and moments of 0.4 μB on each Ni then had 20 steps of plain mixing, before Pulay's. The atoms' relaxation lacked that care, and may have had smaller moments or none. The perfect crystal was run without spin. A periodic cell conducts perfectly by itself, so each one's conductivity, as a mean over directions, was summed with an added scattering rate η of 0.1 to 0.5 eV (a Lorentzian's half width), and fitted to 1/(ρ + aη) + cη. The result is the cells' mean ρ, and the extrapolation is our own. The atoms are at rest, so it leaves out phonons, as well as grain boundaries, surfaces, spin–orbit coupling and localisation beyond the cell.", "structures found by": "Three glasses of 140 atoms in a cube were quenched on the learned potential PET-MAD-XS, which has no spin, with every mass set to 40 u. Each random packing was held at 3200 K for 4 ps, cooled to 960 K at a fixed volume, in 20 ps, and then further at zero pressure. The learned potential PET-MAD relaxed its atoms, and PBEsol then relaxed those and its volume. That is a far faster quench than any real one, and a deposited film may be less dense, differently ordered, partly crystalline or of several phases.", "our tests": "We haven't tested the size of the glass's cell, or the speed of its quench.", "lab check": "This method missed its lab check on glasses. r²SCAN (or PBEsol, for one with moments) was off by a factor of 1.5 on average, where our limit for passing is 1.35, against the measured resistivities of 14 amorphous alloys of transition metals with Si, Al or N. It was too low for 12 of them, and sevenfold too low for the richest in Si. It also put two of Ti with Si in the wrong order, among three pairs that differ only in composition. All were of two elements, only one had N, and none had Cu, Ru, Rh, Ir, B, C, O or two transition metals.", "doubts": ["Its moments began parallel, and its electrons' spins never flip. Unaligned moments or spin–orbit coupling could raise the value. r²SCAN tends to overestimate metals' moments.", "Some of these results are doubtful; see the notes after them."], "results": {"PBEsol": {"the residual resistivity, in µΩ·cm": 89.7, "the same from each cell alone, µΩ·cm": [91.4, 89.8, 87.7], "the same from η of 0.2 to 0.6 eV, µΩ·cm": 92.4, "the same for each spin alone, along the starting moments and against them, as a mean over the cells with spin, µΩ·cm": [180, 180], "states at the Fermi level, per eV and atom": 0.72, "the perfect crystal's states there": 0.49, "energy over the perfect crystal, eV per atom": 0.143, "mean and largest size of an atom's moment, μB": [0.0, 0.0], "each cell's net moment and the sum of its atoms' moments' sizes, μB": [[0.0, 0.0], [0.0, 0.0], [0.0, 0.0]]}, "r²SCAN": {"the residual resistivity, in µΩ·cm": 92.7, "the same from each cell alone, µΩ·cm": [92.9, 93.3, 91.8], "the same from η of 0.2 to 0.6 eV, µΩ·cm": 95.0, "the same for each spin alone, along the starting moments and against them, as a mean over the cells with spin, µΩ·cm": [180, 190], "states at the Fermi level, per eV and atom": 0.68, "the perfect crystal's states there": 0.51, "energy over the perfect crystal, eV per atom": 0.134, "mean and largest size of an atom's moment, μB": [0.03, 0.44], "each cell's net moment and the sum of its atoms' moments' sizes, μB": [[3.2, 3.2], [5.0, 5.2]]}, "LDA": {"the residual resistivity, in µΩ·cm": 88.1, "the same from each cell alone, µΩ·cm": [89.9, 88.5, 85.9], "the same from η of 0.2 to 0.6 eV, µΩ·cm": 91.0, "the same for each spin alone, along the starting moments and against them, as a mean over the cells with spin, µΩ·cm": [180, 180], "states at the Fermi level, per eV and atom": 0.71, "the perfect crystal's states there": 0.48, "energy over the perfect crystal, eV per atom": 0.148, "mean and largest size of an atom's moment, μB": [0.0, 0.0], "each cell's net moment and the sum of its atoms' moments' sizes, μB": [[0.0, 0.0], [0.0, 0.0], [0.0, 0.0]]}}, "the methods' range, as % of their mean": 5, "each element's rough share of the states at the Fermi level within the atoms' spheres, in PBEsol, %": {"Ni": 97, "Si": 3}, "the relaxed cells, in PBEsol": {"density, g/cm³": 7.87, "the perfect crystal's density, g/cm³": 8.19, "swelling over the perfect crystal with as many atoms, % by volume (unsure by 0.5 points or more)": 4.1, "shortest and typical distance from an atom of the first element to the nearest of the second, Å": {"Si–Si": [2.45, 2.9], "Si–Ni": [2.14, 2.23], "Ni–Ni": [2.27, 2.39]}}, "the first cell": {"vectors, Å": [[11.47, 0.0, 0.0], [0.0, 11.47, 0.0], [0.0, 0.0, 11.47]], "atoms, Å": [["Si", 4.27, 5.69, 3.16], ["Si", 6.81, 11.15, 7.14], ["Si", 4.81, 9.56, 9.17], ["Si", 6.56, 3.96, 0.64], ["Si", 0.04, 5.07, 7.78], ["Si", 5.5, 3.49, 9.08], ["Si", 8.54, 1.47, 0.98], ["Si", 8.6, 9.0, 3.55], ["Si", 4.88, 1.11, 10.77], ["Si", 3.42, 10.58, 2.13], ["Si", 8.07, 7.79, 9.25], ["Si", 8.39, 11.14, 10.15], ["Si", 0.66, 4.08, 1.88], ["Si", 6.5, 2.78, 3.89], ["Si", 0.73, 11.1, 2.13], ["Si", 6.58, 7.12, 0.08], ["Si", 10.57, 9.21, 7.65], ["Si", 2.62, 1.02, 7.51], ["Si", 10.22, 1.6, 4.77], ["Si", 6.65, 11.3, 4.34], ["Si", 9.01, 5.23, 3.41], ["Si", 6.16, 9.32, 1.38], ["Si", 8.83, 5.3, 9.28], ["Si", 0.17, 7.7, 4.32], ["Si", 8.82, 2.95, 6.83], ["Si", 2.01, 3.61, 5.85], ["Si", 6.8, 7.63, 6.02], ["Si", 1.15, 10.19, 10.04], ["Si", 3.33, 8.78, 5.3], ["Si", 2.93, 2.67, 2.97], ["Si", 10.53, 7.5, 0.58], ["Si", 10.87, 1.31, 8.05], ["Si", 5.38, 5.22, 6.47], ["Si", 0.32, 2.83, 10.43], ["Si", 3.04, 7.17, 8.69], ["Ni", 10.12, 5.23, 1.3], ["Ni", 1.04, 8.46, 8.53], ["Ni", 4.45, 5.34, 8.7], ["Ni", 9.54, 1.7, 10.35], ["Ni", 2.46, 10.97, 5.78], ["Ni", 10.71, 9.57, 2.89], ["Ni", 4.85, 3.63, 2.22], ["Ni", 4.28, 10.71, 4.29], ["Ni", 0.72, 1.35, 6.21], ["Ni", 2.23, 4.7, 3.56], ["Ni", 0.91, 10.8, 7.7], ["Ni", 8.15, 1.38, 3.32], ["Ni", 4.51, 8.0, 0.47], ["Ni", 1.17, 2.97, 8.07], ["Ni", 9.81, 7.28, 2.74], ["Ni", 10.09, 8.95, 5.33], ["Ni", 8.18, 3.48, 2.14], ["Ni", 6.48, 5.0, 3.54], ["Ni", 2.33, 0.53, 3.49], ["Ni", 4.55, 10.43, 0.05], ["Ni", 7.68, 3.53, 8.63], ["Ni", 10.35, 7.11, 9.15], ["Ni", 9.84, 6.39, 5.12], ["Ni", 3.12, 6.31, 10.81], ["Ni", 10.54, 10.97, 9.39], ["Ni", 1.8, 9.5, 3.55], ["Ni", 4.66, 7.34, 7.1], ["Ni", 6.86, 11.37, 0.27], ["Ni", 4.74, 1.5, 3.53], ["Ni", 0.22, 11.21, 4.5], ["Ni", 9.28, 11.02, 4.31], ["Ni", 10.39, 0.94, 2.45], ["Ni", 2.34, 7.12, 4.06], ["Ni", 6.98, 2.07, 10.45], ["Ni", 6.3, 9.15, 3.74], ["Ni", 0.04, 9.7, 0.52], ["Ni", 4.01, 8.53, 2.89], ["Ni", 5.08, 7.17, 4.67], ["Ni", 10.1, 11.22, 6.59], ["Ni", 10.47, 2.86, 0.8], ["Ni", 4.93, 5.59, 0.77], ["Ni", 0.86, 7.89, 10.82], ["Ni", 4.12, 3.36, 7.05], ["Ni", 6.33, 1.89, 1.52], ["Ni", 3.57, 2.25, 9.12], ["Ni", 6.04, 1.73, 7.94], ["Ni", 3.08, 9.36, 7.61], ["Ni", 6.83, 9.21, 10.57], ["Ni", 8.62, 3.9, 11.1], ["Ni", 3.4, 5.59, 5.56], ["Ni", 2.76, 4.22, 1.06], ["Ni", 5.56, 11.21, 2.29], ["Ni", 7.84, 9.7, 5.77], ["Ni", 10.93, 3.55, 5.95], ["Ni", 11.22, 7.18, 6.86], ["Ni", 2.38, 8.94, 1.03], ["Ni", 1.22, 0.96, 9.44], ["Ni", 3.15, 1.76, 5.37], ["Ni", 8.55, 10.0, 8.23], ["Ni", 9.47, 10.86, 0.62], ["Ni", 3.0, 8.85, 10.2], ["Ni", 11.43, 0.67, 0.03], ["Ni", 1.18, 1.89, 1.71], ["Ni", 6.91, 6.16, 7.98], ["Ni", 7.72, 5.79, 1.55], ["Ni", 4.56, 3.35, 11.15], ["Ni", 8.29, 8.47, 1.2], ["Ni", 9.36, 5.21, 7.15], ["Ni", 5.46, 1.19, 5.72], ["Ni", 2.15, 7.3, 6.62], ["Ni", 7.66, 7.08, 3.96], ["Ni", 2.87, 6.64, 1.71], ["Ni", 7.53, 5.47, 5.69], ["Ni", 4.5, 3.7, 4.64], ["Ni", 8.0, 1.08, 5.78], ["Ni", 2.33, 5.04, 7.62], ["Ni", 0.89, 5.55, 5.53], ["Ni", 5.94, 7.2, 2.31], ["Ni", 5.27, 7.37, 9.66], ["Ni", 8.54, 3.42, 4.69], ["Ni", 8.8, 7.66, 7.08], ["Ni", 2.22, 4.19, 10.04], ["Ni", 2.39, 2.13, 11.15], ["Ni", 1.14, 6.17, 9.37], ["Ni", 3.84, 1.28, 1.34], ["Ni", 7.91, 10.7, 2.34], ["Ni", 6.53, 8.81, 7.97], ["Ni", 0.72, 7.68, 2.09], ["Ni", 9.53, 9.0, 10.52], ["Ni", 10.39, 3.34, 3.19], ["Ni", 0.94, 2.55, 4.12], ["Ni", 5.36, 9.49, 6.02], ["Ni", 10.19, 3.37, 8.64], ["Ni", 11.44, 5.59, 3.38], ["Ni", 2.18, 11.27, 0.29], ["Ni", 3.32, 11.27, 9.52], ["Ni", 0.93, 9.2, 5.92], ["Ni", 0.99, 5.8, 0.44], ["Ni", 8.77, 6.56, 11.06], ["Ni", 6.22, 11.29, 9.36], ["Ni", 6.59, 5.2, 10.23], ["Ni", 6.56, 3.29, 6.2], ["Ni", 10.84, 4.89, 10.44], ["Ni", 4.54, 11.28, 7.44], ["Ni", 8.49, 1.1, 8.24]]}, "notes_on_the_results": {"doubts": ["A glass has some crystalline order, by its bonds' orientations or its Bragg peaks."]}, "run_times": ["melting and quenching, on the learned potential PET-MAD-XS, 3 runs (140 atoms): 852 to 903 s each on 4 vCPUs (Intel Xeon).", "relaxations with the learned potential PET-MAD, and not DFT, 4 runs (140 to 208 atoms): 12 to 38 s each on 4 vCPUs (Intel Xeon).", "PBEsol test for moments, in VASP, 4 runs (140 to 208 atoms): 872 to 2,931 s each on 32 vCPUs (AMD EPYC, Intel Xeon).", "PBEsol relaxation, in VASP, 4 runs (140 to 208 atoms): 561 to 1,649 s each on 32 vCPUs (AMD EPYC).", "r²SCAN single point with optical matrix elements, in VASP, 6 runs (140 to 208 atoms): 2,356 to 5,379 s each on 32 vCPUs (AMD EPYC, Intel Xeon).", "PBEsol single point with optical matrix elements, in VASP, 6 runs (140 to 208 atoms): 1,622 to 2,974 s each on 32 vCPUs (AMD EPYC, Intel Xeon).", "LDA single point with optical matrix elements, in VASP, 6 runs (140 to 208 atoms): 2,012 to 3,222 s each on 32 vCPUs (AMD EPYC, Intel Xeon)."]}